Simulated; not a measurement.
{"formula": "RbSrBeBr5", "space_group": "C2/c", "property": "band gap", "method": {"name": "HSE06, without phonons or spin–orbit coupling, but for the values that name the coupling", "program": "dft"}, "notes": ["Coordinates of k are in the reciprocal axes of the conventional cell."], "values": {"band_gap_eV": 5.71, "gap_type": "indirect, but nearly direct", "valence_top_at": "zone-boundary point k = (0, 1, 0)", "conduction_bottom_at": "Γ", "least_direct_gap_eV": 5.73, "least_direct_gap_at": "Γ", "band_gap_with_spin_orbit_eV": 5.63}, "structure": {"cell": {"a": 9.397, "b": 12.641, "c": 10.192, "beta": 114.29}, "sites": [["Rb", "4e", 0, 0.3629, 0.25], ["Sr", "4a", 0, 0, 0], ["Be", "4e", 0, 0.6888, 0.25], ["Br", "4e", 0, 0.1071, 0.25], ["Br", "8f", 0.122, 0.2142, 0.6498], ["Br", "8f", 0.165, 0.4114, 0.9257]], "relaxed_in": "r²SCAN+rVV10", "starting_structure": "a calculated one from the Alexandria database"}, "ground_state": {"method": "r²SCAN+rVV10", "program": "dft", "energy_above_hull_meV_per_atom": 72, "band_gap_eV": 5.07, "magnetic_order": "none"}, "notes_on_the_results": {"notes": ["The gap with spin–orbit coupling is HSE06's, less the 0.08 eV that the coupling takes from the gap in r²SCAN on this structure.", "In r²SCAN the coupling makes the gap direct."], "on_the_method": {"known_error": "In our tests on ten ionic halides to which it gave 4 to 6 eV, HSE06 was 1.1 to 2.6 eV narrower than the measured band gap."}}, "run_times": {"this_property": ["HSE06 single point with band energies (16 atoms, 12 k-points, bands at 4 k-points): 11 s on 16 vCPUs (AMD EPYC).", "r²SCAN single point (16 atoms, 3×3×3 k-mesh): 20 s on 4 vCPUs (Intel Xeon).", "r²SCAN single point (16 atoms, 84 k-points): 15 s on 16 vCPUs (Intel Xeon).", "r²SCAN single point with band energies (16 atoms, 3×3×3 k-mesh, bands at 52 k-points): 18 s on 16 vCPUs (Intel Xeon).", "r²SCAN single point with band energies (16 atoms, 3×3×3 k-mesh, bands at 10 k-points): 20 s on 4 vCPUs (Intel Xeon).", "r²SCAN+SOC single point with band energies (16 atoms, 3×3×3 k-mesh, with a search for the band edges over many further k-points): 8 s on 16 vCPUs (AMD EPYC).", "Together these used 17 vCPU-minutes.", "Of these, the runs added for a study of the band edges with spin–orbit coupling (methods run: r²SCAN, r²SCAN+SOC) used 14 vCPU-minutes.", "A calculation may also rest on runs that weren't added for it."]}}